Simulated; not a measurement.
{"formula": "Sr2Pd2Ge", "space_group": "Fdd2", "property": "relaxed structure and formation energy", "method": {"name": "r²SCAN", "program": "dft", "known_error": "On alloys and other crystals with few anions or none in our tests, it missed measured formation enthalpies by 0.05 eV per atom and volumes by 1.5% on average. Its competing phases and elements may have used any of our builds. Put on one zero, their energies agreed within 0.13 meV per atom in nine of ten, but about one magnetic run in fifty ended in another state."}, "notes": ["A learned potential took the relaxation's first steps, and DFT finished it. No distortion of lower symmetry was looked for, except any that an order of spins or orbitals brings, so the crystal may be unstable against one.", "The hull is built from a list of measured and predicted phases of these elements, in the same method. Most of those were relaxed by a learned potential and then loosely by DFT, which in a few left the potential's cell as it was.", "In our tests the cohesive energies of 22 transition metals missed by 0.4 eV per atom on average, and a compound carries its elements' errors in proportion.", "The states at the Fermi level are averaged over about 0.1 eV.", "The formation energy is relative to fcc Sr (ferromagnetic in r²SCAN, unlike the real metal; the moments lower that metal by about 8 meV per Sr atom), fcc Pd (ferromagnetic in r²SCAN, unlike the real metal; the moments lower that metal by about 10 meV per Pd atom) and diamond Ge.", "Our list of phases has no other structure of this formula, so none was compared."], "structure": {"cell": {"a": 10.353, "b": 15.76, "c": 5.863}, "sites": [["Sr", "16b", 0.0834, 0.2025, 0], ["Pd", "16b", 0.0911, 0.1268, 0.4974], ["Ge", "8a", 0, 0, 0.2716]], "relaxed_in": "r²SCAN", "before_relaxation": {"source": "a calculated one, made by putting other elements into a structure from the Materials Project or the Crystallography Open Database and relaxing it with the learned potential PET-OMat", "space_group": "Fdd2", "cell": {"a": 10.273, "b": 16.149, "c": 5.896}, "sites": [["Sr", "16b", 0.0834, 0.2027, 0], ["Pd", "16b", 0.0909, 0.1272, 0.4948], ["Ge", "8a", 0, 0, 0.2741]]}}, "values": {"formation_energy_eV_per_atom": -0.758, "energy_above_hull_meV_per_atom": 0, "cohesive_energy_eV_per_atom": 3.89, "band_gap_eV": 0.0, "states_at_fermi_level_per_eV_per_atom": 0.1, "unenhanced_sommerfeld_coefficient_mJ_per_K2_per_mol_of_atoms": 0.24, "density_g_per_cm3": 6.4, "volume_Å3_per_atom": 23.92, "magnetic_order": "none", "dimensions_of_bonding": 3, "is_polar": true, "nearest_neighbours_Å": {"Pd–Ge": 2.55, "Sr–Pd": 3.15}, "neighbours": {"Sr": "6 Pd at 3.15 to 3.30 Å, 4 Ge at 3.38 to 3.67 Å and 5 Sr (2 at 3.72, 1 at 3.76 and 2 at 3.85 Å)", "Pd": "2 Ge at 2.55 and 2.58 Å (149° apart), 2 Pd at 2.98 Å and 6 Sr at 3.15 to 3.30 Å", "Ge": "4 Pd (2 at 2.55 and 2 at 2.58 Å) and 8 Sr at 3.38 to 3.67 Å [icosahedron]"}, "lowest_mixture_of_other_formulas": [{"formula": "SrPdGe", "space_group": "P2_1/c", "share_of_atoms": 0.6, "formation_energy_eV_per_atom": -0.797, "structure_is_from": "Alexandria"}, {"formula": "SrPd", "space_group": "Cmcm", "share_of_atoms": 0.4, "formation_energy_eV_per_atom": -0.606, "structure_is_from": "the Materials Project"}], "energy_above_that_mixture_meV_per_atom": -37}, "notes_on_the_results": {"notes": ["The relaxed crystal is itself among the listed phases, one built by analogy with a form of Ca₂Pd₂Ge.", "No lower state came from starting with parallel spins.", "It has no gap, as the valence and conduction bands overlap, by at least 0.23 eV."]}, "run_times": {"relaxation_and_ground_state": ["The learned potential PET-MAD, first guess at the structure, which DFT may not use (10 atoms): 13 s on 4 vCPUs (AMD EPYC).", "r²SCAN single point, 4 runs (10 atoms): from 17 s (48 k-points, spin-polarised) to 30 s (144 k-points, spin-polarised, light settings) on 4 vCPUs (AMD EPYC), summing to 95 s.", "r²SCAN single point (10 atoms, 480 k-points): 14 s on 16 vCPUs (AMD EPYC).", "r²SCAN relaxation (10 atoms, 192 k-points, 5 steps): 20 s on 16 vCPUs (AMD EPYC).", "r²SCAN single point with band energies, 2 runs (10 atoms, 240 k-points): 34 s (bands at 195 k-points) and 68 s (bands at 571 k-points) on 16 vCPUs (AMD EPYC).", "r²SCAN single point with band energies, 2 runs (10 atoms, 240 k-points): 29 s (bands at 12 k-points) and 32 s (bands at 6 k-points) on 4 vCPUs (AMD EPYC).", "Together these used 48 vCPU-minutes."]}}